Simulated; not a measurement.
{"formula": "Rb3Bi2UTe6", "space_group": "C2/m", "property": "refractive index and optical absorption", "method": {"name": "r²SCAN+rVV10 by independent particles, moved to HSE06's gap, without excitons, local fields, phonons or spin–orbit coupling", "program": "dft", "known_error": "In our test on PbTe, whose gap spin–orbit coupling nearly closes, this method falsely made it a solar cell of 28% efficiency."}, "notes": ["Spin–orbit coupling, which is left out, splits a partly filled f shell, and may change the gap and this spectrum markedly.", "The onsets share the error of HSE06's gap. We have no test on such magnets, and in our tests on four magnetic dioxides of actinides HSE06 missed the measured gap by 0.3 eV on average.", "The remaining notes are on the crystal's structure and ground state.", "A partly filled 5f shell has several states in r²SCAN, and a calculation can end in one that is up to 0.1 eV per atom above the lowest, with another gap and another ranking of the magnetic orders.", "The ground state's moments on uranium are the spins alone, without the orbital moments that spin–orbit coupling brings. The real moments on uranium, and their order, may be quite different, or they may vanish.", "With moments on an open 5f shell, the gap in r²SCAN+rVV10 was typically one to two thirds of HSE06's in our tests, both without spin–orbit coupling, which may narrow them.", "With spin–orbit coupling a gap in r²SCAN+rVV10 is usually too narrow, so it needn't be nearer the real one than the gap without.", "r²SCAN+rVV10 can choose the wrong magnetic order, or give one to a crystal that really has none."], "caution": "Some of these results are doubtful; see the notes after them.", "values": {"refractive_index_at_long_wavelengths": 2.81, "electronic_permittivity": 7.91, "refractive_index_at_589_nm": 3.03, "refractive_index_at_589_nm_by_polarisation": {"perpendicular to the ab plane": 2.84, "at 43° from a": 3.12, "at 43° from b": 3.14}, "birefringence_at_long_wavelengths": 0.331, "birefringence_at_589_nm": 0.297, "abbe_number": null, "onset_of_direct_absorption_at_1_per_μm_eV": 1.73, "onset_above_band_gap_eV": 0.23, "onset_of_direct_absorption_at_10_per_μm_eV": 3.29, "direct_absorption_at_589_nm_per_μm": 4.8, "efficiency_of_an_ideal_solar_cell_0.5_μm_thick_by_direct_absorption_percent": 23.9}, "structure": {"cell": {"a": 7.967, "b": 13.799, "c": 8.847, "beta": 107.47}, "sites": [["Rb", "2a", 0, 0, 0], ["Rb", "4g", 0, 0.3334, 0], ["Bi", "4h", 0, 0.1667, 0.5], ["U", "2d", 0, 0.5, 0.5], ["Te", "4i", 0.2326, 0, 0.7056], ["Te", "8j", 0.2365, 0.332, 0.7057]], "relaxed_in": "r²SCAN+rVV10", "starting_structure": "a calculated one from the Alexandria database"}, "ground_state": {"method": "r²SCAN+rVV10", "program": "dft", "energy_above_hull_meV_per_atom": 1, "magnetic_order": "antiferromagnetic", "kind_of_order_is_decided_in_this_method": false}, "notes_on_the_results": {"notes": ["Spin–orbit coupling takes much of r²SCAN+rVV10's gap, so this spectrum, which lacks it, may be far from the real one.", "Every transition is moved up by 0.89 eV, which makes the least direct gap 1.52 eV, as in HSE06. The band gap in HSE06 is 1.50 eV, and without phonons nothing is absorbed between the two.", "The transition across r²SCAN+rVV10's least direct gap is forbidden or nearly so: its Kane energy 2|p|²/m is under 0.01 eV. The first transition at that point whose mean Kane energy is 1 eV or more lies 1.89 eV higher.", "Some polarisation reaches 1 per μm at 1.71 eV, and at 2.44 eV all of them do, a spread of 0.73 eV. The first polarisation lies at 5° from a and the last perpendicular to the ab plane, 86° apart.", "Up to 9 eV, the mean ε₂, smoothed by 0.1 eV, has peaks of 2.2 at 1.9 eV, 18 at 3.8 eV and 6.5 at 6.7 eV.", "Light of 589 nm lies above the direct gap, so the index there is the real part of a complex one, which we haven't tested and which can change fast with the wavelength. The mean index rises by 0.2066 from 656 to 486 nm, for an Abbe number of 9.8, which doesn't count, since the crystal absorbs at or near those wavelengths.", "The mean indices, the absorption, its onsets and the efficiency are from n and k averaged over the three principal polarisations, whose permittivities are the eigenvalues of the complex tensor. The electronic permittivity is the mean of those eigenvalues in the static limit, and so needn't be the mean index squared. At 589 nm the three polarisations have indices of 2.84, 3.12 and 3.14, and coefficients 4πk/λ of 0.37, 6.4 and 7.7 per μm. The onsets that are given for single polarisations are for linear ones, which needn't be these. Where the polarisations differ much, a real film or powder can be far from their mean, depending on its grains' size and orientation.", "Sunlight (AM1.5G) offers 29.0 mA/cm² above the band gap of 1.50 eV, of which a film 500 nm thick on a mirror, with no reflection at its front, absorbs 21.8. With only the radiative loss of a perfect absorber with that gap, a film's efficiency would be 23.9%. That is as uncertain as the absorption near the edge.", "The shift exceeds the gap that it corrects, so the strength of the absorption near the edge is uncertain. Where that absorption is strong, the index is uncertain too, even at long wavelengths. In a magnet one shift for all transitions is crude, and those within an ion's own shell, which colour many such crystals, are missing. With Bi and uranium, spin–orbit coupling could lower the edge by anything from almost nothing to about 1.2 eV, and no value from this spectrum is corrected for that. If p, d or f levels of Bi, uranium and Te form a band edge, spin–orbit coupling mixes them, which can brighten a weak or forbidden transition, though not one that parity forbids, and can shrink the spread between polarisations. r²SCAN+rVV10 misplaces the f levels of uranium, so the transitions from or to them are unreliable."]}, "run_times": {"this_property": ["HSE06 single point with band energies, 2 runs (24 atoms, 6 k-points, bands at 8 k-points, spin-polarised): 41 to 52 min each on 32 vCPUs (Intel Xeon).", "PBEsol+U single point, 2 runs (24 atoms, 4 k-points, spin-polarised): 46 s to 24 min each on 4 vCPUs (Intel Xeon).", "PBEsol+U search for the lowest filling of the orbitals (24 atoms, 4 k-points, spin-polarised, light settings): 11 min on 4 vCPUs (Intel Xeon).", "r²SCAN+rVV10 single point with independent-particle optics, with its SCF unconverged, 2 runs (24 atoms, 48 k-points, 179 empty bands, spin-polarised): 11 to 26 min each on 16 vCPUs (Intel Xeon).", "r²SCAN+rVV10 single point with independent-particle optics (24 atoms, 48 k-points, 179 empty bands, k·p interpolation between the k-points, spin-polarised): 4.1 h on 32 vCPUs (Intel Xeon).", "r²SCAN+rVV10 single point with independent-particle optics (24 atoms, 48 k-points, 1 k-point for the optics, 66 empty bands, spin-polarised): 44 min on 16 vCPUs (Intel Xeon).", "Together these used 203 vCPU-hours."]}}